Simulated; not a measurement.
{"formula": "CoNi2Pt8", "space_group": "C2/m", "property": "Bader charges", "method": {"name": "r²SCAN, with Bader's analysis of the density", "program": "our DFT code", "known_error": "In our tests on over 100 crystals, our DFT code's and VASP's mean charges of an element differed by 0.01 e in the median, and by about 0.3 e at most, in perchlorates, where our DFT code's match a calculation with all the electrons."}, "notes": ["A Bader charge is not an oxidation state: in a salt it's usually smaller, and in an alloy it also counts how the atoms share the space.", "Our own script averages the atoms' charges, and gives any maximum of the density on a bond between two like atoms of a non-metal or metalloid to those atoms.", "Electrons between the atoms, as in an electride, count as an atom's unless the density has a maximum there.", "The values leave out spin–orbit coupling.", "The remaining notes are on the crystal's structure and ground state.", "r²SCAN puts the magnetic metals Cr, Fe and Co too low in energy beside many of their compounds, so one that has been made can seem unstable, most of all where that element is among its competing phases.", "r²SCAN can give a metal moments that are too large, or that the real one lacks, and can choose the wrong order."], "values": {"mean_charges_e": {"Co": 0.76, "Ni": 0.5, "Pt": -0.22}, "mean_basin_volumes_Å3": {"Co": 9.7, "Ni": 10.0, "Pt": 15.9}}, "structure": {"cell": {"a": 13.816, "b": 3.875, "c": 6.113, "beta": 106.2}, "sites": [["Co", "2a", 0, 0, 0], ["Ni", "4i", 0.2745, 0, 0.3647], ["Pt", "4i", 0.0977, 0, 0.4533], ["Pt", "4i", 0.1811, 0, 0.919], ["Pt", "4i", 0.3602, 0, 0.8076], ["Pt", "4i", 0.4539, 0, 0.2705]], "relaxed_in": "r²SCAN", "starting_structure": "a calculated one from the Alexandria database"}, "ground_state": {"method": "r²SCAN", "program": "our DFT code", "energy_above_hull_meV_per_atom": 26, "magnetic_order": "ferromagnetic"}, "run_times": {"this_property": ["Our DFT code, r²SCAN single point with Bader charges (11 atoms, 600 k-points, spin-polarised): 1.7 min on 16 vCPUs (AMD EPYC)."]}}